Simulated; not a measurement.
{"material": "amorphous SiO₂/largely crystalline HfO₂ with an oxide layer of 75% Eu and 25% Rb", "family": "dipole layers between amorphous silica and largely crystalline hafnia", "design": {"dopant": "Rb", "codopant": "Eu", "share": 75}, "added_cations_1e14_per_cm2": {"Eu": 5.44, "Rb": 1.81}, "method": "Learned potentials made this structure. NEP89 quenched the two films, and PET-MAD relaxed them, and then, with every mass set to 25 u, melted the middle of the stack at 5000 K, held it at 3200 K for 4.5 ps, cooled it to 1400 K in 9 ps and then to 100 K, and relaxed it. r²SCAN in VASP at 420 eV (PAW, Γ point, dipole correction) then relaxed it for up to 12 steps, towards 0.12 eV/Å. Atoms tagged 0 stayed where the potentials put them, and those tagged 2 moved as one body. A threshold shift is the vacuum step of a blank, which is the same stack with a layer of HfO₂, less this stack's. The learned potential is poor for open 4f shells, so it melted Y in place of Eu, and only the DFT relaxation tells the two apart. There Eu is trivalent, with its 4f electrons held in the core, so their levels are left out of the gap. Our DFT code has no PAW file of Eu, Gd or Yb with 4f in the core, so VASP calculated these cells. The undoped ones are our DFT code's.", "check_against_measurements": "This method missed its check: for six elements, differences between mean shifts were 0.32 V off, where 0.25 was allowed and predicting no change gives 0.44. That supports a large change's direction, and not its size. The other quantities are unchecked. No measured shift was compared for Eu. No measured shift was compared for Rb.", "limits": "There is no silicon channel, gate metal or fixed charge, and the layer was put at the interface by hand. The potentials have no explicit long-range electrostatics. PET-MAD's energies favour large dipoles more than r²SCAN's do, so it probably exaggerates differences between layers. The slab's free faces can set its gap. The melt's height is fixed by an assumed volume for each oxide, which the added thickness mostly repeats.", "note": "This is one small glass. Its step scatters from glass to glass by 0.6 to 1.2 V, depending on the layer, so only the mean of many is a prediction. A state's shares are of its weight inside VASP's PAW spheres, and another division would give other shares.", "zero_of_the_shifts": "The blank only adds HfO₂ to HfO₂, which should shift nothing, yet its vacuum step lies 0.26 ± 0.05 V from that of the stack with no layer, for an unknown cause. So the zero of these shifts is unsure by about that much, and those from the blank were mostly more negative than the measured ones.", "threshold_shift_of_all_cells_V": {"mean": -0.809, "standard_error": 0.083, "cells": 127, "mean_from_the_stack_with_no_layer": -0.547}, "r2SCAN": {"vacuum_step_hafnia_less_silica_eV": -0.466, "slab_gap_eV": 4.389, "highest_filled_state_shares": {"O": 0.94, "Si": 0.0, "Hf": 0.06, "Eu": 0.0, "Rb": 0.0}, "lowest_empty_state_shares": {"O": 0.4, "Si": 0.21, "Hf": 0.09, "Eu": 0.27, "Rb": 0.03}, "threshold_shift_V": -0.541, "largest_force_left_eV_per_angstrom": 0.265, "dopants": {"Eu": {"effective_coordination_number": 5.36, "oxygen_bond_angstrom": 2.312, "share_of_its_oxygens_on_Si": 0.41, "share_of_its_oxygens_on_Hf": 0.63}, "Rb": {"effective_coordination_number": 5.1, "oxygen_bond_angstrom": 2.915, "share_of_its_oxygens_on_Si": 0.09, "share_of_its_oxygens_on_Hf": 0.91}}, "Si_O_Si_bridges": 44, "oxygens_on_one_Si": 8, "O_O_bonds": 0}, "structure_from_the_learned_potentials": {"cell_angstrom": [10.5, 10.5, 29.0], "elements": "O Si O Si O O O O O O Si O Si O O O O Si O Si O O O Si O O Si O O O O Si Si Si O O Si O Si O O O O O O O Si Si Si O Si O Si Si O Si O O O O Si O Si Si O O O O O O Si O O Hf O O Hf Hf Hf Hf O Hf O O Hf O Hf Hf Hf Hf O Hf O O O Hf O O Hf Hf O O O O O O O O O O O Hf Hf O O O O O Hf O Hf Hf O Hf Hf O O O Hf O O O O O O O Hf O O O O O O O Eu Eu Eu O O Eu Rb O O O O Eu O O Rb Eu O O", "tags": "011100111010010010100100011001100000111000110001110100000111101111111011211212222112122221111221122112222122121211212221211211122221121111121211111111111111111111", "positions_angstrom": [[3.092, 1.121, 7.442], [0.347, 7.625, 11.749], [3.007, 5.363, 10.069], [5.536, 7.799, 10.264], [2.183, 6.984, 5.651], [3.866, 6.94, 7.692], [1.913, 2.085, 9.587], [9.534, 8.631, 9.236], [3.002, 0.454, 11.428], [9.058, 6.115, 8.36], [2.728, 9.519, 10.625], [5.565, 9.463, 7.284], [1.804, 0.98, 8.408], [0.178, 6.647, 10.477], [3.583, 2.873, 5.628], [0.832, 9.074, 6.29], [6.979, 1.651, 9.944], [8.568, 6.41, 6.85], [2.037, 10.024, 9.234], [7.041, 9.083, 7.845], [3.903, 4.361, 7.925], [0.36, 6.495, 13.026], [1.005, 6.893, 7.963], [4.42, 4.039, 6.411], [9.868, 6.897, 5.96], [5.296, 6.394, 9.495], [6.296, 2.857, 11.027], [9.535, 0.22, 5.281], [8.294, 2.97, 7.911], [0.827, 1.758, 11.977], [4.152, 8.689, 10.476], [8.001, 0.454, 5.814], [0.483, 0.132, 6.016], [3.167, 1.306, 5.837], [6.786, 10.088, 5.076], [8.024, 4.979, 6.227], [5.561, 6.271, 12.912], [5.003, 3.722, 10.551], [7.284, 4.631, 14.599], [7.524, 7.674, 7.092], [7.779, 2.079, 5.636], [0.487, 0.898, 7.463], [6.696, 8.789, 9.489], [9.85, 3.985, 12.186], [7.997, 10.326, 7.343], [5.934, 3.531, 6.618], [3.774, 6.914, 6.047], [8.164, 2.758, 9.493], [2.219, 1.893, 11.185], [1.716, 8.557, 11.548], [7.532, 3.424, 6.559], [4.132, 5.631, 12.374], [3.947, 5.738, 8.798], [5.308, 9.598, 5.687], [4.627, 8.132, 5.336], [0.841, 7.464, 6.439], [4.285, 0.281, 5.269], [7.537, 3.869, 10.516], [7.146, 9.798, 12.582], [9.576, 8.548, 12.143], [9.877, 2.419, 11.718], [4.343, 5.45, 5.583], [10.172, 7.169, 9.008], [3.755, 4.5, 11.247], [9.61, 2.3, 10.08], [5.769, 7.27, 14.156], [2.847, 3.265, 11.787], [0.279, 4.56, 14.619], [8.84, 1.39, 12.345], [1.712, 0.873, 5.205], [9.965, 5.085, 13.349], [6.442, 4.889, 15.963], [3.817, 3.12, 21.917], [4.152, 6.615, 19.761], [10.378, 1.3, 20.008], [9.018, 8.367, 23.872], [0.723, 6.627, 15.504], [10.315, 3.116, 23.5], [2.403, 8.368, 22.399], [5.067, 3.116, 23.501], [6.538, 10.116, 22.109], [6.726, 1.475, 17.755], [2.921, 3.792, 17.983], [9.067, 6.615, 21.914], [9.005, 10.272, 19.76], [9.017, 1.369, 23.871], [10.314, 6.615, 23.499], [10.316, 10.115, 23.5], [7.652, 1.366, 22.396], [1.256, 5.024, 18.734], [8.289, 10.473, 17.808], [3.985, 3.318, 19.699], [2.991, 1.476, 20.098], [9.067, 10.115, 21.914], [3.769, 8.369, 23.875], [6.699, 4.822, 18.452], [8.025, 6.289, 18.156], [3.768, 4.873, 23.876], [2.402, 4.869, 22.4], [1.663, 8.335, 18.377], [5.538, 0.366, 18.844], [0.959, 4.866, 23.922], [3.768, 1.369, 23.874], [9.018, 4.868, 23.872], [1.29, 6.618, 22.111], [0.338, 3.16, 18.31], [9.068, 3.116, 21.913], [6.211, 8.365, 23.92], [8.169, 3.155, 17.957], [6.54, 3.116, 22.111], [5.501, 3.071, 18.318], [5.066, 10.115, 23.501], [9.779, 9.779, 16.412], [8.259, 8.403, 20.219], [6.21, 1.366, 23.922], [6.301, 4.852, 13.301], [1.289, 3.116, 22.112], [1.289, 10.118, 22.112], [7.653, 4.866, 22.396], [7.838, 1.422, 20.195], [2.402, 1.368, 22.4], [9.051, 6.521, 19.801], [9.514, 7.855, 15.452], [7.652, 8.367, 22.397], [4.108, 9.984, 19.804], [2.658, 4.872, 20.295], [10.314, 4.796, 20.122], [3.817, 10.118, 21.916], [5.066, 6.616, 23.5], [6.538, 6.616, 22.109], [3.818, 6.619, 21.916], [7.834, 4.738, 20.229], [6.201, 1.195, 15.952], [0.96, 8.367, 23.924], [5.218, 6.146, 17.962], [0.099, 9.69, 18.522], [9.293, 3.045, 19.788], [0.332, 7.001, 19.094], [2.669, 6.354, 15.295], [0.96, 1.366, 23.924], [2.736, 6.556, 18.176], [6.21, 4.865, 23.922], [2.627, 8.338, 20.262], [2.869, 9.992, 18.202], [8.374, 10.044, 10.925], [8.011, 8.233, 13.824], [9.889, 3.273, 16.284], [0.193, 1.106, 16.381], [8.132, 3.246, 14.753], [4.009, 5.228, 16.485], [6.456, 8.397, 17.233], [8.438, 10.112, 15.008], [5.168, 8.286, 19.764], [0.326, 5.372, 16.953], [6.166, 7.229, 11.67], [7.228, 1.177, 13.947], [6.059, 2.213, 12.432], [8.525, 5.682, 13.958], [3.51, 9.028, 14.438], [1.366, 1.195, 18.426], [5.248, 4.899, 20.084], [1.196, 8.485, 16.402]]}, "structure_after_r2SCAN": {"cell_angstrom": [10.5, 10.5, 29.0], "elements": "O Si O Si O O O O O O Si O Si O O O O Si O Si O O O Si O O Si O O O O Si Si Si O O Si O Si O O O O O O O Si Si Si O Si O Si Si O Si O O O O Si O Si Si O O O O O O Si O O Hf O O Hf Hf Hf Hf O Hf O O Hf O Hf Hf Hf Hf O Hf O O O Hf O O Hf Hf O O O O O O O O O O O Hf Hf O O O O O Hf O Hf Hf O Hf Hf O O O Hf O O O O O O O Hf O O O O O O O Eu Eu Eu O O Eu Rb O O O O Eu O O Rb Eu O O", "tags": "011100111010010010100100011001100000111000110001110100000111101111111011211212222112122221111221122112222122121211212221211211122221121111121211111111111111111111", "positions_angstrom": [[3.092, 1.121, 7.442], [0.55, 7.638, 11.641], [3.103, 5.336, 10.126], [5.615, 7.761, 10.231], [2.183, 6.984, 5.651], [3.866, 6.94, 7.692], [1.99, 2.094, 9.568], [9.573, 8.626, 9.186], [3.183, 0.451, 11.34], [9.058, 6.115, 8.36], [2.863, 9.532, 10.545], [5.565, 9.463, 7.284], [1.804, 0.98, 8.408], [0.256, 6.638, 10.412], [3.583, 2.873, 5.628], [0.832, 9.074, 6.29], [7.077, 1.592, 9.918], [8.568, 6.41, 6.85], [2.07, 10.024, 9.205], [7.041, 9.083, 7.845], [3.903, 4.361, 7.925], [0.727, 6.499, 12.849], [1.005, 6.893, 7.963], [4.42, 4.039, 6.411], [9.868, 6.897, 5.96], [5.341, 6.366, 9.455], [6.404, 2.777, 11.019], [9.535, 0.22, 5.281], [8.294, 2.97, 7.911], [0.964, 1.686, 11.92], [4.264, 8.69, 10.384], [8.001, 0.454, 5.814], [0.483, 0.132, 6.016], [3.167, 1.306, 5.837], [6.786, 10.088, 5.076], [8.024, 4.979, 6.227], [5.817, 6.176, 12.864], [5.115, 3.624, 10.476], [7.775, 4.562, 14.37], [7.524, 7.674, 7.092], [7.779, 2.079, 5.636], [0.487, 0.898, 7.463], [6.752, 8.757, 9.464], [10.14, 3.996, 11.939], [7.997, 10.326, 7.343], [5.934, 3.531, 6.618], [3.774, 6.914, 6.047], [8.258, 2.709, 9.479], [2.363, 1.869, 11.15], [1.89, 8.559, 11.446], [7.532, 3.424, 6.559], [4.405, 5.473, 12.381], [3.947, 5.738, 8.798], [5.308, 9.598, 5.687], [4.627, 8.132, 5.336], [0.841, 7.464, 6.439], [4.285, 0.281, 5.269], [7.657, 3.796, 10.538], [7.32, 9.719, 12.608], [9.786, 8.537, 12.072], [10.058, 2.404, 11.564], [4.343, 5.45, 5.583], [10.185, 7.157, 8.983], [3.919, 4.426, 11.236], [9.755, 2.283, 9.934], [6.003, 7.063, 14.195], [2.99, 3.216, 11.79], [0.778, 4.526, 14.294], [8.977, 1.408, 12.159], [1.712, 0.873, 5.205], [10.371, 5.064, 13.116], [7.052, 4.813, 15.789], [4.587, 3.108, 21.58], [4.858, 6.595, 19.442], [11.148, 1.313, 19.69], [9.787, 8.355, 23.535], [1.279, 6.625, 15.192], [11.084, 3.104, 23.163], [3.173, 8.356, 22.062], [5.836, 3.104, 23.165], [7.308, 10.104, 21.773], [7.458, 1.434, 17.68], [3.652, 3.766, 17.687], [9.836, 6.603, 21.577], [9.82, 10.263, 19.467], [9.787, 1.357, 23.535], [11.084, 6.603, 23.163], [11.085, 10.103, 23.164], [8.421, 1.354, 22.059], [1.984, 5.011, 18.387], [9.05, 10.481, 17.556], [4.706, 3.317, 19.403], [3.756, 1.444, 19.79], [9.836, 10.103, 21.578], [4.538, 8.357, 23.538], [7.389, 4.807, 18.17], [8.74, 6.239, 17.843], [4.538, 4.861, 23.539], [3.172, 4.857, 22.063], [2.386, 8.319, 18.029], [6.343, 0.311, 18.776], [1.728, 4.854, 23.585], [4.538, 1.357, 23.538], [9.788, 4.856, 23.536], [2.059, 6.606, 21.774], [1.054, 3.163, 17.997], [9.838, 3.104, 21.577], [6.981, 8.353, 23.583], [8.868, 3.134, 17.691], [7.309, 3.104, 21.774], [6.252, 3.017, 18.146], [5.835, 10.103, 23.164], [10.453, 9.767, 16.142], [9.048, 8.388, 19.874], [6.98, 1.354, 23.586], [6.705, 4.816, 13.139], [2.058, 3.104, 21.776], [2.059, 10.106, 21.775], [8.422, 4.854, 22.06], [8.618, 1.411, 19.864], [3.171, 1.356, 22.063], [9.793, 6.497, 19.47], [10.075, 7.835, 15.295], [8.421, 8.355, 22.06], [4.811, 9.938, 19.509], [3.38, 4.888, 19.962], [11.055, 4.8, 19.787], [4.587, 10.105, 21.579], [5.835, 6.603, 23.163], [7.308, 6.604, 21.772], [4.587, 6.607, 21.579], [8.574, 4.727, 19.915], [6.735, 1.034, 15.964], [1.73, 8.354, 23.587], [5.935, 6.172, 17.687], [0.871, 9.69, 18.223], [10.048, 3.045, 19.478], [1.05, 6.978, 18.714], [3.184, 6.451, 14.932], [1.73, 1.354, 23.587], [3.456, 6.554, 17.817], [6.98, 4.853, 23.585], [3.324, 8.321, 19.921], [3.67, 9.912, 17.826], [8.489, 10.02, 10.858], [8.382, 8.191, 13.837], [10.525, 3.188, 15.994], [0.904, 1.052, 16.041], [8.618, 3.184, 14.464], [4.686, 5.37, 16.095], [7.19, 8.445, 17.158], [9.035, 10.128, 14.805], [5.874, 8.253, 19.517], [1.063, 5.324, 16.615], [6.253, 7.22, 11.636], [7.536, 1.134, 13.906], [6.153, 2.152, 12.431], [8.956, 5.655, 13.771], [4.053, 9.229, 14.438], [2.172, 1.211, 18.071], [5.96, 4.905, 19.776], [1.809, 8.498, 16.076]]}, "run_times": ["melt and quench of 2 cells with the learned potential PET-MAD, 64 runs (162 atoms): 2,958 to 5,435 s each on 4 vCPUs (AMD EPYC, Intel Xeon).", "r²SCAN relaxation in VASP, 127 runs (162 atoms): 1,085 to 6,194 s each on 16 vCPUs (AMD EPYC, Intel Xeon).", "HSE06 single point in VASP, 4 runs (162 atoms): 1,265 to 1,934 s each on 16 vCPUs (AMD EPYC, Intel Xeon)."]}